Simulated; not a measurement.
{"formula": "BiB3O6", "space_group": "P2_1/c", "property": "point defect", "of": {"defect": "Sn on Bi's site"}, "method": {"name": "r²SCAN supercell at one k-point, searched from several starting structures in PBEsol, relaxed in VASP, given its energies by single points in our DFT code, corrected for its size, and set against HSE06's band edges", "program": "VASP 6.6.1 for the supercells' structures, with our DFT code for their energies, our DFT code for the band edges and the permittivity, and pydefect 0.10.1 for the correction", "known_error": "Twenty donors' levels were 0.15 eV from measured ones on average, but the seven deeper than 0.1 eV were 0.4 off and the worst 1.4; formation energies were 0.5 eV off for Schottky and Frenkel pairs, nearly all in halides, and a like calculation of neutral oxygen vacancies was 0.8 eV off. All those tests but the oxygen vacancies' had VASP's energies for the supercells, and not our DFT code's. The cells weren't relaxed again in our DFT code, which would usually change the energies only slightly. A capture's relaxation and emission peak are more sensitive to that."}, "notes": ["Charges from +1 to −1 were calculated, in a supercell of 120 atoms whose images lie 8.5 Å apart. There, at one mean-value k-point, away from Γ, VASP relaxed nine defect structures with PBEsol, and then, with r²SCAN, the best at each charge that the defect held. A relaxation stops, often at its first step in the second functional, once it is predicted to gain under 4 meV more in the first or 8 meV in the second, and that gain is counted. One that runs out of steps may have up to 50 meV left. The size correction (after Kumagai and Oba) uses a static permittivity of 11 to 26 by axis.", "Only the nearest neighbours are listed, so longer bonds may be left out. In such a compound of Bi, HSE06's gap may be too wide as well as too narrow, and the levels' depths err with it. The edges' error also passes into the formation energies of charged states, and of those with a shallow or localised carrier.", "The remaining notes are on the crystal's structure and ground state.", "With spin–orbit coupling a gap in r²SCAN is usually too narrow, so it needn't be nearer the real one than the gap without."], "caution": "Some of these results are doubtful; see the notes after them.", "values": {"host_band_gap_eV": 4.93, "stable_charges": [1, 0, -1], "transition_levels": [{"charges": "+1/0", "above_valence_band_eV": 1.56, "below_conduction_band_eV": 3.37}, {"charges": "0/-1", "above_valence_band_eV": 2.17, "below_conduction_band_eV": 2.77}], "formation_energy_with_fermi_level_at_valence_band_top_eV": {"+1": -0.25, "0": 1.31, "-1": 3.48}, "formation_energy_with_fermi_level_in_mid_gap_eV": 1.01, "growth_for_these_energies": {"favours_the_defect": "most", "chemical_potentials_from_elements_at_0_K_eV": {"Sn": -0.34, "Bi": 0.0}, "in_equilibrium_with": ["elemental Bi", "solid B₂O₃ from the Materials Project", "solid SnO₂ from the Materials Project"]}, "unpaired_electrons": {"+1": 0, "0": 1, "-1": 0}, "capture_of_a_carrier": {"charge_before": 0, "captures": "electron", "zero_phonon_line_eV": 2.77, "relaxation_energy_eV": 1.17, "mean_phonon_energy_meV": 73, "huang_rhys_factor": 15.9, "classical_barrier_to_nonradiative_capture_eV": 0.55, "emission_peak_if_radiative_eV": 1.6, "emission_width_at_300_K_eV": 0.73}}, "structure": {"cell": {"a": 4.263, "b": 11.713, "c": 7.278, "beta": 91.02}, "sites": [["Bi", "4e", 0.1609, 0.1149, 0.3695], ["B", "4e", 0.2, 0.0926, 0.8687], ["B", "4e", 0.3105, 0.6253, 0.4348], ["B", "4e", 0.319, 0.6614, 0.7941], ["O", "4e", 0.1481, 0.6266, 0.6173], ["O", "4e", 0.1929, 0.5296, 0.3215], ["O", "4e", 0.2117, 0.7223, 0.3246], ["O", "4e", 0.2288, 0.5795, 0.9389], ["O", "4e", 0.3441, 0.1581, 0.7258], ["O", "4e", 0.3559, 0.1162, 0.0411]], "relaxed_in": "r²SCAN", "starting_structure": "a calculated one from the Materials Project"}, "ground_state": {"method": "r²SCAN", "program": "our DFT code", "energy_above_hull_meV_per_atom": 0, "magnetic_order": "none"}, "notes_on_the_results": {"notes": ["Aligned by the mean electrostatic potential, HSE06's valence-band top lies 0.72 eV below r²SCAN's, and its conduction-band bottom 0.23 eV above r²SCAN's, whose gap is 3.98 eV with the supercell's settings. These values leave out spin–orbit coupling, which narrows the ground state's gap by 0.54 eV. Unless it is said below, a deep level stays put while those edges move, so its depth changes by that edge's shift.", "The formation energies and levels are from single points in our DFT code with r²SCAN, at the same k-point, on the structures that VASP relaxed: the perfect cell's and the defect's at charges of +1, 0 and −1. The elements' energies are our DFT code's too, as the chemical potentials are. The structures, the spins, the orbitals that decide which states count and the relaxation that follows a capture are VASP's. So are r²SCAN's own gap and band edges above, and the energy by which the perfect crystal traps a carrier, which therefore compares only roughly with the energies here.", "At a charge of −1, it has 5 O at 2.27 to 2.55 Å, where Bi had 5 O at 2.23 to 2.54 Å. At a charge of 0, with one unpaired electron and 48% of the atoms' spin on one Sn, it has 5 O at 2.11 to 2.49 Å, where Bi had 5 O at 2.23 to 2.54 Å. At a charge of +1, it has 5 O at 2.05 to 2.35 Å, where Bi had 5 O at 2.23 to 2.54 Å, and lies 0.3 Å off the site.", "At a charge of 0 the defect can capture an electron from the conduction-band bottom, which frees 2.77 eV. The atoms then move, by 3.6 amu^½ Å in mass-weighted distance, and give 1.17 eV to phonons, so the emission peaks at 1.60 eV. Of that relaxation, 0.36 eV is the correction for the cell's size, mostly for the ions' polarisation beyond it. The motion and its forces are only those within the cell. By the forces that set off that motion, the phonons' mean energy is 73 meV, and so the Huang–Rhys factor is 16. That makes the band 0.69 eV wide at half its height in the cold, and 0.73 eV at 300 K. The two states' parabolas cross 0.55 eV up, which is the classical barrier to capture without light. Any error in HSE06's gap passes into these energies. Stiff modes rule the phonons' mean energy, so the Huang–Rhys factor is a lower bound. The electron is taken from its band's edge, though by this method it first traps itself in this crystal, by 0.72 eV, which would lower the zero-phonon line by as much. In our tests in GaN, this method's emission peaks were 0.15 to 0.9 eV too low.", "O₂ is taken as no richer than at 1000 K and 1 bar, and all else is at 0 K. With the Fermi level less than 0.25 eV above the valence-band top, or less than 1.46 eV below the conduction-band bottom, its energy is below zero, so it would form until it had pushed the Fermi level back.", "Another form of this crystal is 4 meV per atom lower, so this one may be unstable to a distortion that this supercell can't hold.", "The remaining notes are on the crystal's structure and ground state.", "Without spin–orbit coupling, a wide gap in r²SCAN of an oxide of Bi is typically within about 10% of the measured edge of absorption."]}, "run_times": {"this_property": ["Our DFT code, r²SCAN single point, 5 runs: from 19 s (40 atoms, 24 k-points) to 74 s (120 atoms, 1 k-point, spin-polarised) on 4 vCPUs, summing to 3.5 min.", "Our DFT code, HSE06 single point with band energies (40 atoms, 20 k-points, bands at 4 k-points): 2.9 min on 16 vCPUs (AMD EPYC).", "Our DFT code, r²SCAN single point with band energies (40 atoms, 56 k-points, bands at 4 k-points): 15 s on 16 vCPUs (AMD EPYC).", "Our DFT code, r²SCAN DFPT Γ-point phonons, permittivity and Born charges with their ground state (40 atoms, 24 k-points, further k-points of its own for the field's response): 87 s on 16 vCPUs (AMD EPYC).", "pydefect, finite-size charge corrections, 10 runs: 2 to 4 s each on 4 vCPUs (Intel Xeon), summing to 24 s.", "Its runs, timed or not, include those on the perfect crystal, and any on an element, but not those behind its hull of competing phases."]}}